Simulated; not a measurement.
{"formula": "SnS", "space_group": "R3m", "property": "refractive index and optical absorption", "method": {"name": "r²SCAN with spin–orbit coupling, by independent particles, with the shift that would give HSE06's gap without the coupling, and without excitons, local fields or phonons", "program": "dft"}, "notes": ["Optical spectrum by independent particles, in the DFT code with r²SCAN and spin–orbit coupling, on the structure that r²SCAN+rVV10 relaxed, without excitons, local fields or phonons. Each transition is smeared by 0.1 eV, which limits how well an onset is placed.", "The remaining notes are on the crystal's structure and ground state.", "The ground state's two gaps alone don't show whether spin–orbit coupling has inverted the bands.", "With spin–orbit coupling a gap in r²SCAN+rVV10 is usually too narrow, unless the bands are inverted, so it needn't be nearer the real one than the gap without."], "caution": "Some of these results are doubtful; see the notes after them.", "values": {"refractive_index_at_589_nm": null, "onset_of_direct_absorption_at_1_per_μm_eV": null}, "structure": {"cell": {"a": 4.07, "c": 10.263}, "sites": [["Sn", "3a", 0, 0, 0], ["S", "3a", 0, 0, 0.4768]], "relaxed_in": "r²SCAN+rVV10", "starting_structure": "a calculated one from the Open Quantum Materials Database"}, "ground_state": {"method": "r²SCAN+rVV10", "program": "dft", "energy_above_hull_meV_per_atom": 88, "magnetic_order": "none"}, "notes_on_the_results": {"notes": ["Since the unshifted direct gap with the coupling is so narrow, none of the figures in these notes is given as a value.", "Every transition is moved up by 0.04 eV, which without the coupling would make the least direct gap 0.28 eV, as in HSE06. The coupling narrows r²SCAN's least direct gap by 0.12 eV, to 0.12 eV, which the shift makes 0.16 eV. It narrows r²SCAN's band gap by 0.12 eV, and the same change turns the 0.27 eV in HSE06 into 0.15 eV.", "Averaged over polarisations, absorption reaches 1 per μm (10⁴ cm⁻¹) at 0.16 eV, which is 0.01 eV above the band gap of 0.15 eV, and 10 per μm at 0.74 eV. At 589 nm (2.10 eV) it is 47 per μm.", "Up to 7 eV, the mean ε₂, smoothed by 0.1 eV, has a peak of 27 at 2.6 eV.", "With the ions held, the mean permittivity is 46.53 in the static limit, for a long-wave index of 6.82 and a birefringence of 0.358. At 589 nm the mean refractive index is 4.72 (4.78 across c and 4.61 along c), with a birefringence of 0.165. That photon's energy lies above the direct gap, so the index there is the real part of a complex one, and can change fast with the wavelength. The mean index doesn't rise from 656 nm to 486, where it is 4.66 and 4.41, so it has no Abbe number.", "Sunlight (AM1.5G) offers 69.0 mA/cm² above the band gap of 0.15 eV, of which a film 500 nm thick on a mirror, with no reflection at its front, absorbs 68.9. With only the radiative loss of a perfect absorber with that gap, the film's efficiency would be 0.6%.", "Without the coupling, by the same functional and shift, absorption would reach 1 per μm at 0.28 eV, which is 0.01 eV above its band gap of 0.27 eV; at 589 nm the absorption would be 45 per μm and the index 4.79; the film's efficiency would be 3.7%.", "The coupling could be strong enough here to have inverted the bands, which this crystal's symmetry wouldn't show. If it has, this isn't an ordinary insulator's spectrum. With the coupling the unshifted direct gap is under 0.15 eV. In this sum one k-point at so narrow a gap stands for its whole cell of the mesh, or is missed, so the absorption near the edge and the permittivity can be out several times over.", "The remaining notes are on the crystal's structure and ground state.", "The crystal lies 88 meV per atom above another structure of this formula, a measured one (COD 8104281) in space group Pnma.", "In r²SCAN+rVV10, a gap as narrow as this crystal's is often half the real one, or less."], "on_the_method": {"known_error": "Our tests don't cover a spectrum that fails its checks."}}, "run_times": {"this_property": ["r²SCAN single point, 2 runs (2 atoms): 5 s (6×6×6 k-mesh) and 6 s (9×9×9 k-mesh) on 4 vCPUs (Intel Xeon).", "r²SCAN single point with band energies, 6 runs (2 atoms, 432 k-points): from 6 s (bands at 40 k-points) to 9 s (bands at 249 k-points) on 4 vCPUs (Intel Xeon), summing to 40 s.", "HSE06 single point with band energies, 4 runs (2 atoms, 7×7×7 k-mesh): from 7 s (bands at 15 k-points) to 15 s (bands at 14 k-points) on 16 vCPUs, summing to 43 s.", "r²SCAN+SOC single point with band energies (2 atoms, 7×7×7 k-mesh, with a search for the band edges over many further k-points): 13 s on 4 vCPUs (Intel Xeon).", "r²SCAN+SOC ground state and band symmetries (2 atoms, 6×6×6 k-mesh): 6 s on 16 vCPUs (Intel Xeon).", "r²SCAN+SOC single point with independent-particle optics (2 atoms, 8×8×8 k-mesh, 40×40×40 k-mesh for the optics, 40 bands): 68 s on 16 vCPUs (AMD EPYC).", "r²SCAN single point with independent-particle optics (2 atoms, 8×8×8 k-mesh, 40×40×40 k-mesh for the optics, 20 bands): 42 s on 16 vCPUs (Intel Xeon).", "r²SCAN single point with independent-particle optics (2 atoms, 9×9×9 k-mesh, 20 bands, k·p interpolation between the k-points): 20 s on 4 vCPUs (Intel Xeon).", "Together these used 48 vCPU-minutes."]}}